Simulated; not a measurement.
{"formula": "Mg3Pd2Zn9", "space_group": "Immm", "property": "optical response and colour of a metal", "method": {"name": "r²SCAN", "program": "dft", "known_error": "In our tests on 21 metals, its reflectance near 633 nm missed the measured one by 4 percentage points in the median, but by 19 to 28 in copper, TiN and AuAl₂, and in an earlier test by 38 in VN."}, "notes": ["The spectrum is that of independent particles, without local fields or spin–orbit coupling. The free electrons' damping isn't calculated, but taken as 0.1 eV. The transitions between bands are smeared by 0.1 eV, and their lifetimes, which would smooth peaks and dips, are left out.", "A reflectance is a flat surface's at normal incidence, and the colour is that of its mirror reflection in daylight. They and ε are means over polarisations. The film is free-standing and has that mean ε, and the sunlight is AM1.5G. The sphere is far smaller than the wavelength, and a value for a range is a mean over photon energy.", "The lowest plasmon is taken as the first energy at which ε₁ rises through zero with an ε₂ under 2, or under 5 if that zero is sharp. The strongest peak of energy loss can lie far higher. Over 8 eV ε₁ often grazes zero, so the plasmon can be many eV wide, and another zero could have counted. Its energy hasn't been tested against measurement."], "caution": "The crystal's structure or ground state is in some doubt; see the notes after the results.", "structure": {"cell": {"a": 4.265, "b": 8.562, "c": 12.384}, "sites": [["Mg", "2a", 0, 0, 0], ["Mg", "4i", 0, 0, 0.3066], ["Pd", "4h", 0, 0.1819, 0.5], ["Zn", "2d", 0.5, 0, 0.5], ["Zn", "8l", 0, 0.2697, 0.1235], ["Zn", "8l", 0, 0.3553, 0.3239]], "relaxed_in": "r²SCAN", "starting_structure": "a calculated one from the Alexandria database"}, "values": {"unscreened_plasma_energy_of_free_electrons_eV": 5.98, "least_unscreened_plasma_energy_over_polarisations_eV": 5.18, "polarisation_of_plasmon_and_onset": "along a", "lowest_plasmon_eV": 12.25, "interband_onset_eV": null, "reflectance_percent": {"450 nm": 70, "550 nm": 75, "633 nm": 75, "650 nm": 75}, "permittivity_at_633_nm": {"ε1": -19, "ε2": 20}, "interband_ε2": {"0.5 eV": 124, "0.75 eV": 72, "1 eV": 51, "1.25 eV": 33, "1.5 eV": 26, "2 eV": 19, "3 eV": 10, "5 eV": 3.6}, "plasmonic_quality_−ε1/ε2_at_633_nm": 0.97, "colour_CIELAB": {"L*": 89, "a*": -1, "b*": 3, "C*": 3}, "sunlight_absorbed_by_an_opaque_piece_percent": 22, "daylight_through_a_10_nm_film_percent": 21, "width_of_hyperbolic_range_eV": 0.0, "absorption_of_a_small_sphere_in_water_um2_per_um3": {"400 to 700 nm": 13, "700 to 1350 nm": 2.7}, "mean_interband_ε2_from_800_to_2500_nm": 55}, "ground_state": {"method": "r²SCAN", "program": "dft", "energy_above_hull_meV_per_atom": 116, "magnetic_order": "none"}, "notes_on_the_results": {"notes": ["The free electrons' plasma energy is 5.98 eV (6.9 along a, 5.2 along b and 5.8 along c). The plasmon is given for light polarised along a, where the crystal conducts best. With the transitions between bands, the lowest plasmon lies at 12.25 eV, where that polarisation's ε₁ rises through zero and ε₂, with the free electrons' part, is 0.82.", "For light polarised along a, the ε₂ of the transitions between bands is already over 1 at 0.3 eV, the lowest energy that is looked at, so no onset is given. A clear window, in which it stays under 1 just above the plasmon, is looked for only where the plasmon lies under 5 eV.", "At 633 nm, depending on the polarisation, it reflects 76% along a, 78% along b and 69% along c, a contrast of 9 points.", "The absorption of a small sphere of it in water has no strong, clear peak between 0.5 and 5 eV, but rises to 140 μm² per μm³ by 5 eV. The sphere's plasmon needs ε₁ near −3.5 and a small ε₂.", "The remaining notes are on the crystal's structure and ground state.", "Started from a learned potential's guess instead, DFT relaxes the crystal into another form, with space group Immm and 15.78 Å³ per atom, which is 31 meV per atom lower, and which the energy above the hull doesn't count."]}, "run_times": {"this_property": ["r²SCAN single point with independent-particle optics (14 atoms, 288 k-points, 144-point k-mesh for the optics, 167 bands, k·p interpolation between the k-points): 81 s on 4 vCPUs (AMD EPYC)."]}}